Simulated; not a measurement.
{"formula": "La6Mg2CoN", "space_group": "I4/m", "property": "plasma frequency and Fermi velocity", "method": {"name": "r²SCAN", "program": "The DFT code and BoltzTraP2 26.3.1", "known_error": "In our tests on 28 metals, its plasma frequencies missed the measured ones by 13% in the median and were mostly too high, most of all in the magnets Fe and FeSn, at 1.7 and 2.6 times the measured."}, "notes": ["BoltzTraP2 interpolated the bands from 1814 irreducible k-points. The sums over the Fermi surface are at 300 K, without spin–orbit coupling. The plasma frequency is Drude's, unscreened. All electrons are taken to have one mean free path λ, which isn't calculated. Correlations that make electrons heavier are left out."], "structure": {"cell": {"a": 7.524, "c": 10.646}, "sites": [["La", "4e", 0, 0, 0.2482], ["La", "8h", 0.2301, 0.2975, 0], ["Mg", "4d", 0, 0.5, 0.25], ["Co", "2a", 0, 0, 0], ["N", "2b", 0, 0, 0.5]], "relaxed_in": "r²SCAN", "starting_structure": "a calculated one from the Alexandria database"}, "values": {"plasma_frequency_eV": 2.11, "rms_fermi_velocity_1e5_m_per_s": 2.15, "resistivity_times_mean_free_path_1e-16_ohm_m2": 25.8, "lowest_plasma_frequency_eV": 1.8, "highest_plasma_frequency_eV": 2.25, "resistivity_times_mean_free_path_along_best_axis_1e-16_ohm_m2": 23.1, "resistivity_times_mean_free_path_along_worst_axis_1e-16_ohm_m2": 33.6}, "ground_state": {"method": "r²SCAN", "program": "dft", "energy_above_hull_meV_per_atom": 99, "magnetic_order": "none"}, "notes_on_the_results": {"notes": ["The plasma frequency is 2.25 eV in the ab plane and 1.80 along c, with a root mean square of 2.11. On their own k-mesh, these sums have 1.11 states per eV and atom at the Fermi level.", "The resistivity times λ is 23.1 × 10⁻¹⁶ Ω m² in the ab plane and 33.6 along c, with a harmonic mean of 25.8."]}, "run_times": {"this_property": ["r²SCAN single point with band energies (10 atoms, 144 k-points, bands at 36 k-points): 23 s on 4 vCPUs (AMD EPYC).", "r²SCAN single point with band energies, 9 runs (10 atoms, 144 k-points): from 11 s (bands at 105 k-points) to 42 s (bands at 907 k-points) on 16 vCPUs (AMD EPYC), summing to 4.5 min.", "BoltzTraP2, band interpolation and Boltzmann transport, 5 runs (10 atoms, 7 bands): from 2 s (105 irreducible k-points) to 19 s (1,814 irreducible k-points) on 4 vCPUs (AMD EPYC), summing to 34 s.", "Together these used 76 vCPU-minutes."]}}